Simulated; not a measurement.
{"formula": "BaAu2(SO4)4", "space_group": "C2/m", "property": "dielectric response", "method": {"name": "r²SCAN perturbation theory, at 0 K", "program": "dft", "known_error": "In our tests against measurements, in r²SCAN, electronic permittivities under 5, in transition metals' compounds, were typically 10% off (4 crystals), and static ones under 20 were 4% off (85, mostly measured at room temperature)."}, "notes": ["The indices and the reflectance, at normal incidence, hold well below the gap and above the vibrations, and the polarisability is by Clausius and Mossotti's relation. A single permittivity is a mean over directions, and the single index and the reflectance follow from the mean electronic permittivity. The principal indices are listed lowest first, and the birefringence is their spread.", "Tensors have x along a and y in the plane of a and b, and a Born tensor is that of the atom at its site's listed position, with a row for each direction of the field. An element's sites are numbered in the structure's order.", "The listed frequencies are harmonic, at Γ and transverse, with each degenerate set given once. Stability away from Γ wasn't calculated.", "The values leave out spin–orbit coupling.", "The remaining notes are on the crystal's structure and ground state.", "In our tests on compounds of Rh, Ir, Pd, Pt or Au with oxygen or a halogen, the gap in r²SCAN was typically 30 to 50% narrower than HSE06's, which may itself be too wide."], "structure": {"cell": {"a": 9.74, "b": 9.14, "c": 9.209, "beta": 112.21}, "sites": [["Ba", "2a", 0, 0, 0], ["Au", "2c", 0, 0, 0.5], ["Au", "2d", 0, 0.5, 0.5], ["S", "8j", 0.1579, 0.2494, 0.7262], ["O", "8j", 0.0208, 0.3483, 0.6634], ["O", "8j", 0.1369, 0.1637, 0.8474], ["O", "8j", 0.1583, 0.1515, 0.5909], ["O", "8j", 0.2077, 0.1662, 0.23]], "relaxed_in": "r²SCAN", "starting_structure": "a calculated one from the Materials Project"}, "values": {"static_permittivity": 5.51, "electronic_permittivity": 2.93, "ionic_permittivity": 2.58, "refractive_index": 1.71, "principal_refractive_indices": [1.483, 1.707, 1.92], "birefringence": 0.437, "reflectance_below_the_gap": 0.069, "electronic_polarisability_Å3_per_formula_unit": 35.5, "static_permittivity_tensor": [[3.72, 0, 0.69], [0, 7.39, 0], [0.69, 0, 5.42]], "electronic_permittivity_tensor": [[2.3, 0, 0.25], [0, 3.69, 0], [0.25, 0, 2.82]], "born_charges_e": [{"site": "Ba", "mean": 3.33, "tensor": [[2.92, 0, 0.51], [0, 3.04, 0], [-0.5, 0, 4.03]]}, {"site": "Au1", "mean": 2.16, "tensor": [[1.45, 0, 0.64], [0, 3.76, 0], [0.96, 0, 1.29]]}, {"site": "Au2", "mean": 2.12, "tensor": [[0.67, 0, -0.02], [0, 3.74, 0], [-0.14, 0, 1.96]]}, {"site": "S", "mean": 3.54, "tensor": [[2.57, 0.55, 0.32], [-2.43, 4.59, 0.88], [0.52, -0.2, 3.45]]}, {"site": "O1", "mean": -1.28, "tensor": [[-0.8, 0.21, -0.2], [1.25, -2.08, 0.92], [-0.54, 0.71, -0.96]]}, {"site": "O2", "mean": -1.43, "tensor": [[-0.98, -0.4, 0.31], [0.02, -1.54, 0.46], [0.43, 0.71, -1.76]]}, {"site": "O3", "mean": -1.3, "tensor": [[-0.57, -0.3, -0.17], [0.29, -2.09, -1.48], [0.07, -0.69, -1.24]]}, {"site": "O4", "mean": -1.43, "tensor": [[-1.47, -0.7, -0.55], [-0.18, -1.52, -0.56], [-0.56, -0.46, -1.3]]}], "infrared_active_frequencies_cm-1": [67, 70, 79, 80, 105, 107, 118, 124, 137, 162, 179, 197, 230, 259, 283, 295, 319, 335, 428, 432, 568, 568, 577, 580, 604, 610, 704, 706, 858, 872, 900, 910, 1144, 1155, 1303, 1307], "permittivity_that_each_adds": [0.05, 0.04, 0.1, 0.0, 0.41, 0.0, 0.26, 0.08, 0.37, 0.0, 0.0, 0.07, 0.0, 0.0, 0.01, 0.07, 0.4, 0.01, 0.0, 0.0, 0.06, 0.03, 0.01, 0.01, 0.0, 0.0, 0.01, 0.02, 0.34, 0.01, 0.01, 0.06, 0.0, 0.08, 0.02, 0.04], "other_optical_frequencies_cm-1": [75, 78, 95, 114, 140, 149, 157, 202, 259, 276, 305, 319, 388, 432, 545, 555, 558, 565, 570, 581, 661, 671, 912, 919, 940, 988, 1155, 1205, 1302, 1308], "highest_polar_longitudinal_frequency_cm-1": 1341}, "ground_state": {"method": "r²SCAN", "program": "dft", "energy_above_hull_meV_per_atom": 0, "magnetic_order": "none"}, "notes_on_the_results": {"notes": ["Of the 2.58 that the ions add to the mean permittivity, 0.41 comes from the vibration at 105 cm⁻¹ (kinetic energy 69% Ba, 17% Au and 11% O), 0.40 from that at 319 cm⁻¹ (61% O, 20% Au and 18% S) and 0.37 from that at 137 cm⁻¹ (50% Ba and 38% O). The polar vibrations' mean frequency, weighted by what each adds and taken over inverse squares, is 154 cm⁻¹. That leaves out those under 79 cm⁻¹, which together add only 0.09.", "The lowest optical vibration's kinetic energy is 36% Au, 36% O and 25% Ba, and the highest one's 55% O and 45% S.", "The structure's symmetry forbids piezoelectricity."]}, "run_times": {"this_property": ["r²SCAN DFPT Γ-point phonons, permittivity and Born charges with their ground state (23 atoms, 45 k-points, further k-points of its own for the field's response): 74 s on 16 vCPUs (AMD EPYC)."]}}